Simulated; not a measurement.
{"formula": "VOF2", "space_group": "P1", "property": "magnetic ordering temperature, exchange couplings and magnons", "method": {"name": "r²SCAN+U (U = 1 eV on V) fit to collinear orders' energies, with a classical Monte Carlo", "program": "The DFT code and UppASD 6.0.2", "known_error": "On oxides and fluorides with a U it was mostly too low, and came within a quarter of the measured ordering temperature for 7 of 9 in our first test but only 1 of 11 in a second, where it gave 0.1 to 2 times the measured one, and it was far too high for a ferromagnetic iodide."}, "notes": ["These values belong to the calculated collinear order, which may well not be the real one, and another order would have others.", "The couplings are from the energies of collinear orders, with the relaxed crystal held. 29 runs were made, in cells of up to 48 atoms. The k-meshes have 16 to 36 points.", "The model leaves out anisotropy, which can hold a collinear order against a small gain.", "The Curie–Weiss temperature is much rougher than an ordering temperature, and can have the wrong sign where couplings compete.", "A coupling's neighbours are the number of such pairs that an atom of its first site has, on average.", "With the same couplings, quantum spins S would have mean-field and Curie–Weiss temperatures (S + 1)/S times as large as these classical ones.", "With a U the couplings and magnons may still be too strong. Classical spins order too low, which can hide that in the temperature.", "An element's sites are numbered as they come in the structure.", "The remaining notes are on the crystal's structure and ground state.", "In our tests on five chlorides and bromides, the gap in r²SCAN with a U was up to 1.5 eV too narrow. We have tested no fluoride, whose gap may be several eV too narrow.", "r²SCAN+U can choose the wrong magnetic order, or give one to a crystal that really has none.", "A U can give moments to a compound with one d electron that really has none, as it does the metal SrVO₃, and VO₂, whose ions really pair."], "caution": "Some of these results are doubtful; see the notes after them.", "values": {"curie_temperature_K": null, "mean_field_temperature_K": null, "curie_weiss_temperature_K": 47, "model_keeps_the_order": false, "magnon_bandwidth_meV": null, "mean_spins_with_what_they_induce_μB": {"V1": 1.0, "V2": 1.0, "V3": 1.0, "V4": 1.0, "V5": 1.0, "V6": 1.0}, "chief_couplings": [{"pair": "V2–V5", "distance_Å": 3.54, "neighbours": 1, "spins": "parallel", "J_meV": 24.5}, {"pair": "V2–V5", "distance_Å": 3.54, "neighbours": 1, "spins": "parallel", "J_meV": 21.0}, {"pair": "V2–V5", "distance_Å": 3.82, "neighbours": 1, "spins": "parallel", "J_meV": 0.45}, {"pair": "V1–V4", "distance_Å": 3.61, "neighbours": 1, "spins": "opposed", "J_meV": -0.8}, {"pair": "V1–V4", "distance_Å": 3.69, "neighbours": 1, "spins": "opposed", "J_meV": 1.0}, {"pair": "V1–V4", "distance_Å": 3.75, "neighbours": 1, "spins": "opposed", "J_meV": -1.7}, {"pair": "V3–V6", "distance_Å": 3.61, "neighbours": 1, "spins": "opposed", "J_meV": -2.3}, {"pair": "V3–V6", "distance_Å": 3.68, "neighbours": 1, "spins": "opposed", "J_meV": 1.3}, {"pair": "V3–V6", "distance_Å": 3.68, "neighbours": 1, "spins": "opposed", "J_meV": 0.9}, {"pair": "V3–V6", "distance_Å": 3.74, "neighbours": 1, "spins": "opposed", "J_meV": -1.2}, {"pair": "V3–V4", "distance_Å": 3.61, "neighbours": 1, "spins": "opposed", "J_meV": -0.8}, {"pair": "V5–V6", "distance_Å": 3.65, "neighbours": 1, "spins": "opposed", "J_meV": -3.0}, {"pair": "V1–V6", "distance_Å": 3.76, "neighbours": 1, "spins": "opposed", "J_meV": -1.0}, {"pair": "V4–V5", "distance_Å": 3.77, "neighbours": 1, "spins": "opposed", "J_meV": -2.7}, {"pair": "V2–V3", "distance_Å": 3.81, "neighbours": 1, "spins": "parallel", "J_meV": 0.6}]}, "structure": {"cell": {"a": 5.095, "b": 5.305, "c": 11.574, "alpha": 100.88, "beta": 102.41, "gamma": 89.98}, "sites": [["V", "1a", 0, 0, 0], ["V", "1a", 0.1535, 0.1074, 0.3269], ["V", "1a", 0.333, 0.3304, 0.6684], ["V", "1a", 0.4857, 0.5057, 0.9936], ["V", "1a", 0.6562, 0.6468, 0.3332], ["V", "1a", 0.8189, 0.8352, 0.6609], ["O", "1a", 0.2581, 0.1921, 0.022], ["O", "1a", 0.3823, 0.8999, 0.3011], ["O", "1a", 0.5928, 0.5216, 0.6934], ["O", "1a", 0.6548, 0.7442, 0.9734], ["O", "1a", 0.908, 0.8548, 0.3536], ["O", "1a", 0.9842, 0.0745, 0.6392], ["F", "1a", 0.0621, 0.5691, 0.6233], ["F", "1a", 0.1841, 0.6952, 0.0374], ["F", "1a", 0.2712, 0.398, 0.8311], ["F", "1a", 0.3051, 0.205, 0.4981], ["F", "1a", 0.3279, 0.409, 0.3035], ["F", "1a", 0.5119, 0.0207, 0.7012], ["F", "1a", 0.6093, 0.7155, 0.4985], ["F", "1a", 0.6421, 0.5239, 0.163], ["F", "1a", 0.727, 0.2369, 0.9535], ["F", "1a", 0.8578, 0.3517, 0.3635], ["F", "1a", 0.944, 0.0681, 0.1633], ["F", "1a", 0.978, 0.8602, 0.8308]], "relaxed_in": "r²SCAN+U (U = 1 eV on V)", "starting_structure": "a calculated one from the Materials Project"}, "ground_state": {"method": "r²SCAN+U", "program": "dft", "energy_above_hull_meV_per_atom": 21, "magnetic_order": "ferrimagnetic", "kind_of_order_is_decided_in_this_method": false}, "notes_on_the_results": {"notes": ["They are fitted to E = −Σ J e·e over pairs of unit vectors, so a positive J favours parallel spins. There are 18 couplings, out to 3.8 Å, which take in those of longer bonds. Of the couplings, 3 are too small to tell from none, and taken as none. The fit misses the energies by 0.16 meV per spin, where those energies span 17 meV per spin.", "All of one atom's couplings add up to: V1 +2.63, V2 +46.6, V3 +2.75, V4 +5.12, V5 +51.6, V6 +5.25 meV. In such a sum each counts as positive where it favours this order. In the model, parallel spins lie 3.5 meV per spin above this order, with the structure held.", "Cooled in UppASD, the model ends in a spiral or canted state, 0.34 meV per spin below this order. That gain is 3.5% of the cooled state's energy. In that state the V3–V6 pairs at 3.68 Å that are opposed in this order have a mean cosine of +0.67, and the V1–V4 pairs at 3.69 Å that are opposed in this order have a mean cosine of +0.45.", "In a classical Monte Carlo (UppASD) the cooled state orders at 22 K, against 179 K in mean field. Since that state isn't the collinear order that was calculated, neither of its temperatures is given as a value. In one direction its order has next to no stiffness, since its layers or chains are hardly coupled or since couplings cancel, and a lone layer or chain of such spins never quite orders. So the Monte Carlo's figure is only an estimate: the temperature at which the order spreads across the finite sample that was simulated, or across one of its layers. Whether and where the real crystal orders would depend on its anisotropy and on quantum fluctuations, which are left out. In a ferrimagnet the Curie–Weiss temperature describes only the susceptibility far above the transition, and says little about the transition itself.", "The remaining notes are on the crystal's structure and ground state.", "The crystal lies 21 meV per atom above another structure of this formula, one from our own calculations in space group Cc.", "The magnetic order is undecided, since the lowest states are too close to rank with confidence."]}, "run_times": {"this_property": ["r²SCAN+U single point, 29 runs (spin-polarised): from 11 s (24 atoms, 36 k-points) to 85 s (48 atoms, 18 k-points) on 16 vCPUs, summing to 18 min.", "UppASD, classical Heisenberg Monte Carlo temperature scan with the model's ground state (6 spins and 15 couplings per cell, supercells of some thousands of spins): 31 s on 16 vCPUs (AMD EPYC).", "Together these used 4.9 vCPU-hours."]}}